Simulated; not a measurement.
{"formula": "Na2CoF4", "space_group": "Pbam", "property": "magnetic ordering temperature, exchange couplings and magnons", "method": {"name": "r²SCAN+U (U = 2.3 eV on Co) fit to collinear orders' energies, with a classical Monte Carlo", "program": "The DFT code and UppASD 6.0.2", "known_error": "On oxides and fluorides with a U it was mostly too low, and came within a quarter of the measured ordering temperature for 7 of 9 in our first test but only 1 of 11 in a second, where it gave 0.1 to 2 times the measured one, and it was far too high for a ferromagnetic iodide."}, "notes": ["These values belong to the calculated collinear order, which may well not be the real one, and another order would have others.", "The couplings are from the energies of collinear orders, with the relaxed crystal held. 18 runs were made, in cells of up to 42 atoms. The k-meshes have 54 to 162 points.", "The magnons are from linear spin-wave theory without anisotropy.", "The Curie–Weiss temperature is much rougher than an ordering temperature, and can have the wrong sign where couplings compete.", "A coupling's neighbours are the number of such pairs that an atom of its first site has, on average.", "With the same couplings, quantum spins S would have mean-field and Curie–Weiss temperatures (S + 1)/S times as large as these classical ones.", "With a U the couplings and magnons may still be too strong. Classical spins order too low, which can hide that in the temperature.", "The remaining notes are on the crystal's structure and ground state.", "In our tests on five chlorides and bromides, the gap in r²SCAN with a U was up to 1.5 eV too narrow. We have tested no fluoride, whose gap may be several eV too narrow.", "r²SCAN+U can choose the wrong magnetic order, or give one to a crystal that really has none."], "caution": "The crystal's structure or ground state is in some doubt; see the notes after the results.", "structure": {"cell": {"a": 5.561, "b": 9.491, "c": 3.185}, "sites": [["Na", "4g", 0.0696, 0.319, 0], ["Co", "2b", 0, 0, 0.5], ["F", "4g", 0.2304, 0.0436, 0], ["F", "4h", 0.1369, 0.8051, 0.5]], "relaxed_in": "r²SCAN+U (U = 2.3 eV on Co)", "starting_structure": "a guess, made by putting other elements into another crystal's structure, and relaxing or resizing it with learned potentials"}, "values": {"neel_temperature_K": 2.2, "mean_field_temperature_K": 6.5, "curie_weiss_temperature_K": 5.2, "model_keeps_the_order": true, "magnon_bandwidth_meV": 2.3, "fastest_magnon_speed_km_per_s": 0.16, "slowest_magnon_speed_km_per_s": 0.03, "mean_spins_with_what_they_induce_μB": {"Co": 3.0}, "chief_couplings": [{"pair": "Co–Co", "distance_Å": 3.19, "neighbours": 2, "spins": "parallel", "J_meV": 0.83}, {"pair": "Co–Co", "distance_Å": 5.5, "neighbours": 4, "spins": "opposed", "J_meV": 0.02}, {"pair": "Co–Co", "distance_Å": 5.56, "neighbours": 2, "spins": "parallel", "J_meV": -0.02}, {"pair": "Co–Co", "distance_Å": 6.36, "neighbours": 2, "spins": "parallel", "J_meV": -0.06}, {"pair": "Co–Co", "distance_Å": 6.36, "neighbours": 8, "spins": "opposed", "J_meV": -0.03}, {"pair": "Co–Co", "distance_Å": 6.41, "neighbours": 4, "spins": "parallel", "J_meV": 0.0}]}, "ground_state": {"method": "r²SCAN+U", "program": "dft", "energy_above_hull_meV_per_atom": 0, "magnetic_order": "antiferromagnetic", "kind_of_order_is_decided_in_this_method": false}, "notes_on_the_results": {"notes": ["They are fitted to E = −Σ J e·e over pairs of unit vectors, so a positive J favours parallel spins. There are 6 couplings, out to 6.4 Å, which take in those of longer bonds. The fit misses the energies by 0.00 meV per spin, where those energies span 1.9 meV per spin.", "All of one atom's couplings add up to: Co +1.68 meV. In such a sum each counts as positive where it favours this order. In the model, parallel spins lie 0.16 meV per spin above this order, with the structure held.", "In the model this order is stable against every small turn, so no spiral, canting or other order lies lower.", "The remaining notes are on the crystal's structure and ground state.", "The magnetic order is undecided, since the lowest states are too close to rank with confidence."]}, "run_times": {"this_property": ["r²SCAN+U single point, 18 runs (spin-polarised): from 18 s (14 atoms, 162 k-points) to 2.1 min (28 atoms, 108 k-points) on 16 vCPUs (Intel Xeon), summing to 18 min.", "UppASD, classical Heisenberg Monte Carlo temperature scan with the model's ground state and spin waves (2 spins and 22 couplings per cell, supercells of some thousands of spins): 21 s on 16 vCPUs (AMD EPYC).", "Together these used 4.8 vCPU-hours."]}}